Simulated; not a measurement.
{"series": "Ru(EtCp)(dmpd)* → Ru(CH3C(CH2)CHC(CH2)CH2)(EtCp)* + H* (dmpd is 2,4-dimethylpentadienyl, C7H11) (EtCp is ethylcyclopentadienyl, C7H9) on Ru(10-15)", "what_changes": "the layer that covers the face", "about": "These values are gathered from the members' own records, and the series may have further members that aren't given here. A pair of members is compared in the methods that have both. The methods disagree on it if two put it in opposite orders, each by more than any stated margin, and it's otherwise too close to tell if one is within that margin. Signs are counted likewise. A percentage is null where the mean size is within the margin. Agreement between methods doesn't show that they're right.", "quantities": [{"quantity": "the top above the free molecule, in eV", "methods_and_checks": ["Plane-wave PAW DFT. rev-vdW-DF2 made the structures and vibrations, from starts that learned potentials proposed, and r²SCAN+rVV10, optB88-vdW and RPBE are single points on those structures. optB88-vdW is close kin to rev-vdW-DF2, so their agreement shows little. RPBE has no dispersion, so it binds large fragments too weakly, to the slab and to each other. A star marks what is adsorbed. Energies are electronic, with no zero-point energy unless they say so. PET-MAD ran with D3 dispersion. A covered cell keeps its whole layer, and no barrier to getting through that is counted. Against 15 barriers of small molecules on Ru, Rh, Ir and NiAl, derived from measurements (three are those of functionals that match molecular beams, one of them RPBE), the mean absolute error was 0.41 eV (46% of the mean size) in rev-vdW-DF2, 0.50 (55%) in r²SCAN+rVV10, 0.35 (39%) in optB88-vdW and 0.16 (18%) in RPBE. On average rev-vdW-DF2 put the 7 from the gas 0.56 eV (77%) too low, the 5 splittings on the surface 0.29 eV (31%) too low and the 3 recombinations 0.28 eV (22%) too high. In rev-vdW-DF2, 29 differences between them of over 0.2 eV (0.87 on average) were 58% off, and 86% had the right sign. So rev-vdW-DF2 missed our pass mark (0.2 eV and 25%, with differences under 50% off and 85% right in sign). RPBE met it. Trends between faces are barely tested. No measured case had a halogen, a precursor or a large ligand, or was on Mo or a silicide. That check is of clean faces. Among spectators only two values were checked, water's binding among O on Ru and CO's barrier to burning among O on Rh (with 0.44 of a layer, against the measured 0.5), and the mean absolute error was 0.18 eV (20% of the mean size) in rev-vdW-DF2, 0.33 (37%) in r²SCAN+rVV10, 0.18 (21%) in optB88-vdW and 0.27 (30%) in RPBE. These are too few for a pass."], "members": [{"member": "none", "rev-vdW-DF2": -5.05, "r²SCAN+rVV10": -5.79, "optB88-vdW": -4.82, "RPBE": -1.69}, {"member": "(EtCp)*, 2 in the cell, or 1.2 a nm² (EtCp is ethylcyclopentadienyl, C7H9)", "note": "Its own record lists doubts.", "rev-vdW-DF2": -3.09, "r²SCAN+rVV10": -3.62, "optB88-vdW": -3.07, "RPBE": 0.21}, {"member": "dmpd*, 2 in the cell, or 1.2 a nm² (dmpd is 2,4-dimethylpentadienyl, C7H11)", "note": "Its own record lists doubts.", "rev-vdW-DF2": -1.53, "r²SCAN+rVV10": -2.09, "optB88-vdW": -1.35, "RPBE": 2.81}, {"member": "CO*, 10 in the cell, or 5.9 a nm²", "note": "Its own record lists doubts.", "rev-vdW-DF2": -2.98, "r²SCAN+rVV10": -3.65, "optB88-vdW": -2.94, "RPBE": 0.96}, {"member": "NH*, 10 in the cell, or 5.9 a nm²", "note": "Its own record lists doubts. ", "r²SCAN+rVV10": -1.04, "optB88-vdW": -0.7, "RPBE": 2.66}, {"member": "O*, 10 in the cell, or 5.9 a nm²", "note": "Its own record lists doubts. ", "rev-vdW-DF2": -2.16, "r²SCAN+rVV10": -2.42, "optB88-vdW": -2.34, "RPBE": 0.66}, {"member": "H*, 20 in the cell, or 11.8 a nm²", "note": "Its own record lists doubts.", "rev-vdW-DF2": -2.08, "r²SCAN+rVV10": -2.66, "optB88-vdW": -1.86, "RPBE": 1.06}]}]}